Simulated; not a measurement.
{"formula": "Nb3AlC2", "space_group": "P6_3/mmc", "property": "orbital make-up of the electronic states", "method": {"name": "r²SCAN, with Löwdin's projections of the states", "program": "our DFT code", "known_error": "In our tests on 61 crystals, our DFT code and VASP agreed within 0.05 eV on a centre and 1 point on a share nine times in ten, but another choice of orbitals often changes a share by 10 to 60% of itself, and typically moves a centre by 0.1 eV, or by 0.3 for an early metal's d and 0.7 for a metal's p."}, "notes": ["Our DFT code projects the states on free atoms' orbitals, made orthogonal by Löwdin's method, and our own script averages over energy, so counts and shares are approximate.", "A shell's centre is the mean energy of the middle 80% of its filled states, over all its element's atoms, and its marks are the means around their 10% and 90% points. Its count includes its share of the bonds, so a formally empty shell has one too.", "Energies are from the Fermi level, and states are counted down to −17 eV. A shell may have gaps between its marks, so its centre is a mean and needn't be a level. Weight in a distant band can pull a mark far out, and the centre too.", "Densities of states are of both spins, and are converged to about 5%, except beside narrow peaks and in dips. Those at the Fermi level are averaged over about 0.1 eV, so beside a steep edge they take in its tail.", "The rest of the states lies in shells that aren't named, such as most elements' outer s, or in no orbital, as between the atoms. Most metals' empty p shells aren't projected on, so their neighbours' counts and shares take in part of that weight."], "structure": {"cell": {"a": 3.113, "c": 19.222}, "sites": [["Nb", "2a", 0, 0, 0], ["Nb", "4f", "1/3", "2/3", 0.1335], ["Al", "2b", 0, 0, 0.25], ["C", "4f", "1/3", "2/3", 0.5688]], "relaxed_in": "r²SCAN", "starting_structure": "a calculated one from the Materials Project"}, "values": {"filled_shells": {"Nb 4d": {"electrons_per_atom": 4.1, "centre_eV": -3.58, "lower_mark_eV": null, "upper_mark_eV": -0.8}, "Al 3p": {"electrons_per_atom": 2.1, "centre_eV": -3.06, "lower_mark_eV": -6.7, "upper_mark_eV": -1.5}, "C 2p": {"electrons_per_atom": 3.2, "centre_eV": -4.61, "lower_mark_eV": -6.2, "upper_mark_eV": -2.5}}, "states_at_the_fermi_level_per_eV_per_atom": 0.24, "mean_states_per_eV_per_atom_in_ranges_from_the_fermi_level": {"−1.5 to 0 eV": 0.34, "−0.3 to 0 eV": 0.27, "0 to 0.3 eV": 0.19, "0 to 1.5 eV": 0.48}, "shares_at_the_fermi_level_percent": {"Nb 4d": 73, "C 2p": 20, "Al 3p": 3, "the rest": 4}, "states_at_the_fermi_level_per_eV_per_atom_of_its_element": {"Nb 4d": 0.35, "Al 3p": 0.047, "C 2p": 0.14}}, "ground_state": {"method": "r²SCAN", "program": "our DFT code", "energy_above_hull_meV_per_atom": 0, "magnetic_order": "none"}, "notes_on_the_results": {"notes": ["Part of Nb 4d lies far down, among the s bands, which pull its lower mark down to −8.5 eV, so that isn't given as a value.", "Within 1.5 eV of the Fermi level the density of states, per eV and atom and averaged over about 0.1 eV, is highest (0.93) at the upper end of that range. Within 1.5 eV of the Fermi level it is lowest (0.18) at +0.10 eV."]}, "run_times": {"this_property": ["Our DFT code, r²SCAN single point with density of states (12 atoms, 507 k-points, 2,304-point k-mesh for the density of states): 12 s on 16 vCPUs (AMD EPYC)."]}}